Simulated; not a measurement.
{"formula": "BiCu2O4", "space_group": "I4_1/a", "property": "relaxed structure and formation energy", "method": {"name": "r²SCAN", "program": "dft", "known_error": "On oxides and halides in our tests, it missed measured formation enthalpies by 0.07 eV per atom and volumes by 1% on average."}, "notes": ["A learned potential took the relaxation's first steps, and DFT finished it. No distortion of lower symmetry was looked for, except any that an order of spins or orbitals brings, so the crystal may be unstable against one.", "The values with spin–orbit coupling rest on a further run, with no atom moved and the spins started along c. All the others leave it out. In our tests on four compounds of Pb, formation energies lay 0.12 eV per atom below measured enthalpies on average without the coupling, and 0.03 below with it.", "The hull is built from a list of measured and predicted phases of these elements, in the same method. Most of those were relaxed by a learned potential and then loosely by DFT, which in a few left the potential's cell as it was.", "In our tests the cohesive energies of 22 transition metals missed by 0.4 eV per atom on average, and a compound carries its elements' errors in proportion.", "Without spin–orbit coupling, which lowers free atoms of Tl, Pb, Bi and Po, the cohesive energy is too high.", "The formation energy is relative to rhombohedral Bi, fcc Cu and O₂ molecules.", "Our list of phases has no other structure of this formula, so none was compared.", "r²SCAN binds monovalent Cu in oxides too weakly against divalent Cu and the metal, by about 0.1 eV for each Cu atom in our test against measurement. So it makes Cu₂O unstable against CuO and Cu, though the real one is stable.", "Its two gaps alone don't show whether spin–orbit coupling has inverted the bands.", "r²SCAN can choose the wrong magnetic order, or give one to a crystal that really has none."], "caution": "Some of these results are doubtful; see the notes after them.", "structure": {"origin_choice": 2, "cell": {"a": 5.782, "c": 9.705}, "sites": [["Bi", "4a", 0, 0.25, 0.125], ["Cu", "8d", 0, 0, 0.5], ["O", "16f", 0.1434, 0.0293, 0.3254]], "relaxed_in": "r²SCAN", "before_relaxation": {"source": "a calculated one, made by putting other elements into a structure from the Materials Project or the Crystallography Open Database and relaxing it with the learned potential PET-OMat", "space_group": "I4_1/a", "origin_choice": 2, "cell": {"a": 5.845, "c": 9.767}, "sites": [["Bi", "4a", 0, 0.25, 0.125], ["Cu", "8d", 0, 0, 0.5], ["O", "16f", 0.1451, 0.0305, 0.3253]]}}, "values": {"formation_energy_eV_per_atom": -0.937, "energy_above_hull_meV_per_atom": 0, "cohesive_energy_eV_per_atom": 4.0, "band_gap_eV": 0.28, "gap_is_direct": false, "least_direct_gap_eV": 0.35, "density_g_per_cm3": 8.19, "volume_Å3_per_atom": 11.59, "magnetic_order": "antiferromagnetic", "kind_of_order_is_decided_in_this_method": true, "net_moment_μB_per_formula_unit": 0.0, "formation_energy_with_spin_orbit_eV_per_atom": -0.864, "band_gap_with_spin_orbit_eV": 0.26, "dimensions_of_bonding": 3, "is_polar": false, "nearest_neighbours_Å": {"Cu–O": 1.88, "Bi–O": 2.47}, "neighbours": {"Bi": "8 O at 2.47 Å [distorted BiO₈ triangular dodecahedron]", "Cu": "4 O (2 at 1.88 and 2 at 1.89 Å) and 2 Cu at 2.89 Å [CuO₄ square, angles 87 to 93°]", "O": "2 Cu at 1.88 and 1.89 Å (115° apart) and 2 Bi at 2.47 Å"}, "shortest_distances_of_other_pairs_Å": {"Bi–Cu": 3.45, "Bi–Bi": 3.77}, "lowest_mixture_of_other_formulas": [{"formula": "Cu3O4", "space_group": "P2_1/c", "share_of_atoms": 0.5, "formation_energy_eV_per_atom": -0.668, "structure_is_by_analogy": true}, {"formula": "Bi2CuO4", "space_group": "P4/ncc", "share_of_atoms": 0.5, "formation_energy_eV_per_atom": -1.162, "structure_is_from": "the Materials Project"}], "energy_above_that_mixture_meV_per_atom": -21}, "notes_on_the_results": {"notes": ["The relaxed crystal is itself among the listed phases, one from our own calculations.", "In its magnetic order, a distortion strains the crystal by up to 1.6% and shifts atoms by up to 0.05 Å, which is averaged out in the structure that is given. Before that averaging, half of Cu has 4 O (2 at 1.84 and 2 at 1.85 Å) and half has 4 O (2 at 1.91 and 2 at 1.94 Å).", "The band gap is indirect, from the zone-boundary point k = (0.5, 0, 0.5) to a point near k = (0.3, 0.32, 0.43). The least direct gap lies at the zone-boundary point k = (0.5, 0, 0.5). Here k is in the reciprocal axes of the conventional cell.", "Without a U, the gap in r²SCAN of a compound with moments on an open d shell can be several times too narrow."]}, "run_times": {"relaxation_and_ground_state": ["r²SCAN single point, 4 runs (14 atoms): from 6 s (6×6×6 k-mesh, light settings) to 29 s (200 k-points, spin-polarised, light settings) on 4 vCPUs (AMD EPYC), summing to 80 s.", "r²SCAN single point, 12 runs (spin-polarised): from 15 s to 2.6 min (both of those: 14 atoms, 6×6×6 k-mesh, light settings) on 16 vCPUs (AMD EPYC), summing to 9.1 min.", "r²SCAN relaxation, 3 runs (14 atoms, 245 k-points, spin-polarised): from 88 s (7 steps) to 6.0 min (11 steps) on 16 vCPUs, summing to 12 min.", "r²SCAN single point with band energies, 3 runs (14 atoms, 245 k-points, spin-polarised): from 41 s (bands at 30 k-points) to 95 s (bands at 413 k-points) on 16 vCPUs, summing to 3.0 min.", "r²SCAN+SOC single point with band energies, 2 runs (14 atoms, 72 k-points): 69 s (bands at 22 k-points) and 7.2 min (with a search for the band edges) on 16 vCPUs (AMD EPYC).", "Together these used 8.8 vCPU-hours."]}}